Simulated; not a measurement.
{"formula": "SrCaPdCu", "space_group": "Amm2", "property": "Bader charges", "method": {"name": "r²SCAN, with Bader's analysis of the density", "program": "our DFT code", "known_error": "In our tests on over 100 crystals, our DFT code's and VASP's mean charges of an element differed by 0.01 e in the median, and by about 0.3 e at most, in perchlorates, where our DFT code's match a calculation with all the electrons."}, "notes": ["A Bader charge is not an oxidation state: in a salt it's usually smaller, and in an alloy it also counts how the atoms share the space.", "Our own script averages the atoms' charges, and gives any maximum of the density on a bond between two like atoms of a non-metal or metalloid to those atoms.", "Electrons between the atoms, as in an electride, count as an atom's unless the density has a maximum there."], "structure": {"cell": {"a": 4.328, "b": 4.213, "c": 11.234}, "sites": [["Sr", "2a", 0, 0, 0], ["Ca", "2b", 0.5, 0, 0.2797], ["Pd", "2a", 0, 0, 0.711], ["Cu", "2b", 0.5, 0, 0.5865]], "relaxed_in": "r²SCAN", "starting_structure": "a calculated one from the Alexandria database"}, "values": {"mean_charges_e": {"Sr": 1.27, "Ca": 1.32, "Pd": -1.55, "Cu": -1.04}, "mean_basin_volumes_Å3": {"Sr": 21.4, "Ca": 16.3, "Pd": 35.3, "Cu": 29.4}}, "ground_state": {"method": "r²SCAN", "program": "our DFT code", "energy_above_hull_meV_per_atom": 30, "magnetic_order": "none"}, "run_times": {"this_property": ["Our DFT code, r²SCAN single point with Bader charges (4 atoms, 2,112 k-points): 56 s on 4 vCPUs (AMD EPYC)."]}}